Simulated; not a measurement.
{"formula": "TaVGeC", "space_group": "P-6m2", "property": "relaxed structure and formation energy", "method": {"name": "r²SCAN", "program": "dft", "known_error": "On alloys and other crystals with few anions or none in our tests, it missed measured formation enthalpies by 0.05 eV per atom and volumes by 1.5% on average. Its competing phases and elements may have used any of our builds. Put on one zero, their energies agreed within 0.13 meV per atom in nine of ten, but about one magnetic run in fifty ended in another state."}, "notes": ["A learned potential took the relaxation's first steps, and DFT finished it. No distortion of lower symmetry was looked for, except any that an order of spins or orbitals brings, so the crystal may be unstable against one.", "The values with spin–orbit coupling rest on a further run, with no atom moved. All the others leave it out.", "The hull is built from a list of measured and predicted phases of these elements, in the same method. Most of those were relaxed by a learned potential and then loosely by DFT, which in a few left the potential's cell as it was.", "In our tests the cohesive energies of 22 transition metals missed by 0.4 eV per atom on average, and a compound carries its elements' errors in proportion.", "The states at the Fermi level are averaged over about 0.1 eV.", "A label such as Ge1 counts that element's sites, in the structure's order.", "The formation energy is relative to bcc Ta, bcc V, diamond Ge and graphite.", "Our list of phases has no other structure of this formula, so none was compared."], "values": {"formation_energy_eV_per_atom": -0.514, "energy_above_hull_meV_per_atom": 30, "cohesive_energy_eV_per_atom": 6.54, "band_gap_eV": 0.0, "states_at_fermi_level_per_eV_per_atom": 0.39, "unenhanced_sommerfeld_coefficient_mJ_per_K2_per_mol_of_atoms": 0.92, "density_g_per_cm3": 10.11, "volume_Å3_per_atom": 12.99, "magnetic_order": "none", "formation_energy_with_spin_orbit_eV_per_atom": -0.514, "band_gap_with_spin_orbit_eV": 0.0, "states_at_fermi_level_with_spin_orbit_per_eV_per_atom": 0.37, "dimensions_of_bonding": 3, "is_polar": false, "nearest_neighbours_Å": {"V–C": 2.07, "Ta–C": 2.18, "V–Ge": 2.6, "Ta–Ge": 2.72}, "neighbours": {"Ta": "3 C at 2.18 Å, 3 Ge at 2.72 Å, 3 V at 2.86 Å and 6 Ta at 3.14 Å", "V": "3 C at 2.07 Å, 3 Ge at 2.60 Å, 3 Ta at 2.86 Å and 6 V at 3.14 Å", "Ge1": "6 V at 2.60 Å [trigonal prism]", "Ge2": "6 Ta at 2.72 Å and 6 Ge at 3.14 Å", "C": "3 V at 2.07 Å and 3 Ta at 2.18 Å [CV₃Ta₃ octahedron, angles 85 to 98°]"}, "lowest_mixture_of_other_formulas": [{"formula": "Ta6C5", "space_group": "P3_112", "share_of_atoms": 0.458, "formation_energy_eV_per_atom": -0.718, "structure_is_by_analogy": true}, {"formula": "V10Ge6C", "space_group": "P-31m", "share_of_atoms": 0.354, "formation_energy_eV_per_atom": -0.481, "structure_is_by_analogy": true}, {"formula": "Ge", "share_of_atoms": 0.104}, {"formula": "V2GeC", "space_group": "P6_3/mmc", "share_of_atoms": 0.083, "formation_energy_eV_per_atom": -0.536, "structure_is_from": "the Materials Project"}], "energy_above_that_mixture_meV_per_atom": 30}, "structure": {"cell": {"a": 3.137, "c": 12.2}, "sites": [["Ta", "2g", 0, 0, 0.3338], ["V", "2h", "1/3", "2/3", 0.1528], ["Ge", "1a", 0, 0, 0], ["Ge", "1d", "1/3", "2/3", 0.5], ["C", "2i", "2/3", "1/3", 0.235]], "relaxed_in": "r²SCAN", "before_relaxation": {"source": "a calculated one from the Open Quantum Materials Database", "space_group": "P-6m2", "cell": {"a": 3.13, "c": 12.431}, "sites": [["Ta", "2g", 0, 0, 0.3331], ["V", "2h", "1/3", "2/3", 0.154], ["Ge", "1a", 0, 0, 0], ["Ge", "1d", "1/3", "2/3", 0.5], ["C", "2i", "2/3", "1/3", 0.235]]}}, "notes_on_the_results": {"notes": ["Through its 3 C, Ta shares edges with 3 V, and corners with 6 Ta (Ta–C–Ta 92°) and 3 V. Through its 3 C, V shares edges with 3 Ta, and corners with 3 Ta and 6 V (V–C–V 98°). That count leaves out Ge.", "No lower state came from starting with parallel or opposed spins."]}, "run_times": {"relaxation_and_ground_state": ["The learned potential PET-OMat, first guess at the structure, which DFT may not use (8 atoms): 9 s on 4 vCPUs (AMD EPYC).", "r²SCAN single point, 10 runs: from 8 s (8 atoms, 576 k-points, light settings) to 77 s (16 atoms, 242 k-points, spin-polarised, light settings) on 4 vCPUs, summing to 3.6 min.", "r²SCAN single point, 2 runs (16 atoms, 288 k-points, spin-polarised, light settings): 13 to 39 s each on 16 vCPUs.", "r²SCAN relaxation (8 atoms, 432 k-points, 6 steps): 22 s on 4 vCPUs (Intel Xeon).", "r²SCAN single point with band energies (8 atoms, 588 k-points, bands at 204 k-points): 23 s on 4 vCPUs (AMD EPYC).", "r²SCAN single point with density of states (8 atoms, 243 k-points, 1,944-point k-mesh for the density of states): 20 s on 4 vCPUs (Intel Xeon).", "r²SCAN+SOC single point with density of states (8 atoms, 243 k-points, 1,944-point k-mesh for the density of states): 27 s on 16 vCPUs (Intel Xeon).", "Together these used 40 vCPU-minutes."]}}